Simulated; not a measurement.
{"formula": "PtSc6S4", "space_group": "Cmcm", "property": "Bader charges", "method": {"name": "r²SCAN, with Bader's analysis of the density", "program": "our DFT code", "known_error": "In our tests on over 100 crystals, our DFT code's and VASP's mean charges of an element differed by 0.01 e in the median, and by about 0.3 e at most, in perchlorates, where our DFT code's match a calculation with all the electrons."}, "notes": ["Sites are numbered by element in the order of the structure's list, and are given only where an element's atoms differ by 0.05 e or more.", "A Bader charge is not an oxidation state: in a salt it's usually smaller, and in an alloy it also counts how the atoms share the space.", "Our own script averages the atoms' charges, and gives any maximum of the density on a bond between two like atoms of a non-metal or metalloid to those atoms.", "Electrons between the atoms, as in an electride, count as an atom's unless the density has a maximum there.", "The values leave out spin–orbit coupling."], "structure": {"cell": {"a": 3.62, "b": 12.103, "c": 18.775}, "sites": [["Pt", "4c", 0, 0.1668, 0.25], ["Sc", "4a", 0, 0, 0], ["Sc", "4c", 0, 0.8317, 0.25], ["Sc", "8f", 0, 0.273, 0.0902], ["Sc", "8f", 0, 0.4438, 0.6659], ["S", "8f", 0, 0.086, 0.6241], ["S", "8f", 0, 0.3594, 0.5394]], "relaxed_in": "r²SCAN", "starting_structure": "a calculated one from the Alexandria database"}, "values": {"mean_charges_e": {"Pt": -2.82, "Sc": 1.55, "S": -1.62}, "charges_of_unlike_sites_e": {"Sc1": 1.64, "Sc2": 1.51, "Sc3": 1.62, "Sc4": 1.45, "S1": -1.65, "S2": -1.59}, "mean_basin_volumes_Å3": {"Pt": 36.8, "Sc": 11.8, "S": 24.5}}, "ground_state": {"method": "r²SCAN", "program": "our DFT code", "energy_above_hull_meV_per_atom": 8, "magnetic_order": "none"}, "run_times": {"this_property": ["Our DFT code, r²SCAN single point with Bader charges (22 atoms, 216 k-points): 18 s on 16 vCPUs (AMD EPYC)."]}}